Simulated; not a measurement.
{"formula": "La2Ag4Al5", "space_group": "Immm", "property": "plasma frequency and Fermi velocity", "method": {"name": "r²SCAN", "program": "The DFT code and BoltzTraP2 26.3.1", "known_error": "In our tests on 28 metals, its plasma frequencies missed the measured ones by 13% in the median and were mostly too high, most of all in the magnets Fe and FeSn, at 1.7 and 2.6 times the measured."}, "notes": ["BoltzTraP2 interpolated the bands from 1106 irreducible k-points. The sums over the Fermi surface are at 300 K, without spin–orbit coupling. The plasma frequency is Drude's, unscreened. All electrons are taken to have one mean free path λ, which isn't calculated. Correlations that make electrons heavier are left out."], "structure": {"cell": {"a": 5.506, "b": 8.848, "c": 9.576}, "sites": [["La", "4g", 0, 0.236, 0], ["Ag", "8l", 0, 0.2444, 0.3338], ["Al", "2b", 0, 0.5, 0.5], ["Al", "8m", 0.2508, 0, 0.2549]], "relaxed_in": "r²SCAN", "starting_structure": "a calculated one from the Alexandria database"}, "values": {"plasma_frequency_eV": 3.21, "rms_fermi_velocity_1e5_m_per_s": 5.65, "resistivity_times_mean_free_path_1e-16_ohm_m2": 28.8, "lowest_plasma_frequency_eV": 2.58, "highest_plasma_frequency_eV": 3.59, "resistivity_times_mean_free_path_along_best_axis_1e-16_ohm_m2": 24.4, "resistivity_times_mean_free_path_along_worst_axis_1e-16_ohm_m2": 39.5}, "ground_state": {"method": "r²SCAN", "program": "dft", "energy_above_hull_meV_per_atom": 74, "magnetic_order": "none"}, "notes_on_the_results": {"notes": ["The plasma frequency is 3.59 eV along b, 3.38 along a and 2.58 along c, with a root mean square of 3.21. On their own k-mesh, these sums have 0.26 states per eV and atom at the Fermi level.", "The resistivity times λ is 24.4 × 10⁻¹⁶ Ω m² along b, 26.4 along a and 39.5 along c, with a harmonic mean of 28.8."]}, "run_times": {"this_property": ["r²SCAN single point with band energies, 7 runs (11 atoms, 180 k-points): from 9 s (bands at 71 k-points) to 29 s (bands at 1,106 k-points) on 16 vCPUs (AMD EPYC), summing to 2.0 min.", "BoltzTraP2, band interpolation and Boltzmann transport, 4 runs (11 atoms): from 6 s (4 bands, 71 irreducible k-points) to 14 s (4 bands, 1,106 irreducible k-points) on 4 vCPUs (AMD EPYC), summing to 33 s.", "Together these used 34 vCPU-minutes."]}}